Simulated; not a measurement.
{"material": "amorphous Si₂₆As₁₄Ge₁₂Te₄₈", "nominal_atomic_percent": {"As": 14.0, "Ge": 12.0, "Si": 26.0, "Te": 48.0}, "how_its_cells_were_made": "A learned potential (a NEP) cooled 6 melts of about 100 atoms (starting temperature 1200 K) at 0.7 K/ps, under 0.3 GPa, and another, PET-MAD, annealed them. VASP, in r²SCAN+rVV10 without spin, then relaxed each glass's atoms and volume at 0 K. The melts were cooled under a load, which was chosen to bring six trial glasses near their measured densities. So fast a quench leaves more disorder than a real glass has, and the composition may really crystallise or unmix.", "cell": "Number 3 of 6. One cell's values scatter about the glass's.", "atoms_in_the_cell": {"As": 14, "Ge": 12, "Si": 26, "Te": 48}, "structure": {"method": "A learned potential's quench, last relaxed in r²SCAN+rVV10 by our DFT code.", "cubic_cell_side_angstrom": 14.649, "positions_angstrom": {"As": [[9.37, 9.94, 2.31], [2.11, 5.98, 11.35], [6.26, 7.58, 2.29], [0.53, 2.26, 10.66], [9.54, 0.82, 2.79], [8.29, 11.24, 11.87], [12.28, 13.39, 0.54], [10.03, 11.08, 8.74], [13.28, 5.26, 1.33], [7.41, 5.63, 5.58], [2.58, 7.85, 2.51], [9.81, 1.65, 5.96], [2.54, 4.05, 0.35], [0.31, 4.93, 14.18]], "Ge": [[4.62, 13.99, 14.02], [10.31, 0.92, 13.56], [3.49, 12.52, 4.32], [4.98, 11.19, 9.76], [8.73, 7.56, 2.37], [7.05, 1.21, 2.7], [8.12, 4.56, 9.98], [7.83, 3.17, 6.19], [5.33, 14.15, 1.8], [2.49, 7.09, 4.9], [4.45, 7.05, 10.61], [11.31, 7.21, 9.51]], "Si": [[1.98, 0.4, 11.09], [10.1, 10.52, 4.52], [0.64, 2.13, 8.25], [12.73, 11.54, 1.94], [9.2, 12.72, 10.25], [11.35, 1.74, 7.74], [8.99, 4.07, 0.72], [10.41, 2.98, 2.24], [9.35, 14.13, 6.9], [0.43, 8.6, 1.83], [0.98, 10.8, 7.33], [14.62, 7.16, 11.02], [1.98, 8.92, 8.38], [12.62, 2.96, 1.38], [6.08, 12.04, 11.74], [2.32, 5.47, 2.2], [9.98, 14.13, 0.83], [3.53, 5.28, 13.19], [3.76, 12.89, 8.58], [1.46, 12.82, 8.35], [0.24, 4.68, 3.01], [2.33, 3.82, 10.35], [8.46, 9.82, 9.97], [6.23, 5.53, 3.5], [9.31, 6.52, 4.47], [11.58, 9.56, 1.61]], "Te": [[5.61, 11.78, 2.86], [11.0, 14.42, 11.25], [14.37, 2.19, 3.07], [7.67, 14.19, 8.85], [3.93, 0.56, 9.51], [12.6, 5.81, 11.51], [2.98, 0.07, 2.99], [11.03, 4.62, 4.14], [6.4, 3.38, 8.37], [3.11, 9.51, 10.68], [13.16, 10.4, 7.24], [0.85, 7.54, 14.2], [6.39, 14.52, 12.17], [8.03, 12.71, 0.58], [0.5, 13.04, 10.65], [0.76, 0.03, 6.8], [11.73, 9.05, 13.84], [13.02, 8.16, 3.21], [10.13, 4.94, 8.24], [2.54, 3.79, 7.86], [12.68, 2.14, 13.67], [12.07, 12.18, 4.27], [8.49, 2.79, 13.27], [9.61, 6.42, 0.12], [8.92, 7.54, 10.86], [10.44, 8.28, 5.95], [12.34, 10.28, 9.94], [5.15, 7.15, 13.3], [3.87, 8.03, 6.94], [4.98, 12.76, 6.42], [6.53, 8.71, 4.61], [0.51, 11.07, 1.25], [4.53, 11.39, 13.63], [6.11, 1.51, 5.08], [11.77, 13.9, 7.67], [8.42, 12.22, 5.41], [0.17, 7.14, 8.53], [0.01, 9.55, 11.69], [11.89, 11.85, 13.11], [1.34, 10.98, 4.8], [6.59, 9.85, 8.27], [4.51, 3.47, 11.66], [10.54, 2.62, 9.97], [13.3, 3.24, 7.14], [0.22, 5.77, 5.31], [6.57, 3.75, 1.61], [3.85, 4.76, 4.19], [2.25, 0.43, 13.63]]}}, "density": {"method": "The volume that VASP's r²SCAN+rVV10 gave after the learned potential's quench.", "known_error": "It was about 4% under the measured density in 32 chalcogenide glasses and films.", "g_per_cm3": 4.64}, "thermal_conductivity": {"method": "Calculated by the harmonic theory of Allen and Feldman, in r²SCAN+rVV10 without spin, by our plane-wave PAW DFT code. That relaxed the cell's atoms again at its volume, to 0.003 eV/Å, and found its force constants by perturbation theory, at 300 eV and Γ. They were interpolated to 4×4×4 wavevectors. The long-ranged forces of the Born charges are left out in this cell, and the levels there are smeared by 0.05 eV. A mode's diffusivity sums its couplings to the others by the heat flux, and we gave that sum's delta function a Gaussian's standard deviation of 0.39 meV, which is four spacings of the lower half of the modes. The modes have Bose–Einstein statistics, and the structure is frozen at every temperature. Anharmonicity, the long free paths of sound waves, any electrons' heat and a film's interfaces are left out.", "known_error": "It usually reads low, and it failed its check on changes. For about 35 chalcogenide glasses and films at room temperature, it gave a median of about 0.75 of the measured value, and 0.6 to 1.15 for eight in ten. Most bulk selenides read about 0.7, as did Ge₂Sb₂Te₅, the best-measured film, while one laboratory's films and two Te-rich glasses mostly read high. It followed the changes among bulk Ge–Ga–Se glasses, but among like tellurides it did worse than assuming none. Other temperatures are unchecked, and many such glasses soften or crystallise below 600 K.", "at_300_k_w_per_m_k": 0.137, "along_x_y_and_z_at_300_k_w_per_m_k": [0.128, 0.145, 0.137], "by_temperature_w_per_m_k": {"100 K": 0.125, "150 K": 0.131, "200 K": 0.134, "250 K": 0.136, "300 K": 0.137, "400 K": 0.137, "500 K": 0.138, "600 K": 0.138}, "notes_on_the_results": {"cautions": ["Its response to a field was very uneven, or off by over 10% by the program's estimate, so it was run again without the field."]}}, "run_times": ["r²SCAN+rVV10 relaxation, perturbation theory with a field and Allen–Feldman sums in our DFT code (100 atoms): 1,044 s on 16 vCPUs (AMD EPYC).", "r²SCAN+rVV10 relaxation, perturbation theory and Allen–Feldman sums in our DFT code (100 atoms): 874 s on 16 vCPUs (AMD EPYC)."]}